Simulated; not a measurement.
{"formula": "Hg2GeSe4", "space_group": "I-4", "property": "Bader charges", "method": {"name": "r²SCAN+rVV10, with Bader's analysis of the density", "program": "our DFT code", "known_error": "In our tests on over 100 crystals, our DFT code's and VASP's mean charges of an element differed by 0.01 e in the median, and by about 0.3 e at most, in perchlorates, where our DFT code's match a calculation with all the electrons."}, "notes": ["A Bader charge is not an oxidation state: in a salt it's usually smaller, and in an alloy it also counts how the atoms share the space.", "Our own script averages the atoms' charges, and gives any maximum of the density on a bond between two like atoms of a non-metal or metalloid to those atoms.", "The values leave out spin–orbit coupling.", "The remaining notes are on the crystal's structure and ground state.", "Without spin–orbit coupling, a narrow gap in r²SCAN+rVV10 of a compound of Sb, Te, Hg or Tl can be too wide as well as too narrow.", "With spin–orbit coupling a gap in r²SCAN+rVV10 is usually too narrow, so it needn't be nearer the real one than the gap without."], "values": {"mean_charges_e": {"Hg": 0.41, "Ge": 1.0, "Se": -0.45}, "mean_basin_volumes_Å3": {"Hg": 26.0, "Ge": 15.9, "Se": 29.2}}, "structure": {"cell": {"a": 5.723, "c": 11.285}, "sites": [["Hg", "2a", 0, 0, 0], ["Hg", "2c", 0, 0.5, 0.25], ["Ge", "2b", 0, 0, 0.5], ["Se", "8g", 0.1909, 0.2611, 0.632]], "relaxed_in": "r²SCAN+rVV10", "starting_structure": "a measured one from the Crystallography Open Database"}, "ground_state": {"method": "r²SCAN+rVV10", "program": "our DFT code", "energy_above_hull_meV_per_atom": 0, "magnetic_order": "none"}, "notes_on_the_results": {"notes": ["The remaining notes are on the crystal's structure and ground state.", "An estimate puts this formula's other structure higher. It rests on a stored DFT result in our DFT code's r²SCAN, shifted by a fit to the scale of our DFT code's r²SCAN+rVV10. Only the shift depends on a structure that a learned potential relaxed."]}, "run_times": {"this_property": ["Our DFT code, r²SCAN+rVV10 single point with Bader charges (7 atoms, 200 k-points): 28 s on 4 vCPUs (AMD EPYC)."]}}